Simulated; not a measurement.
{"formula": "LaP5O14", "space_group": "P1", "property": "refractive index and optical absorption", "method": {"name": "r²SCAN by independent particles, moved to HSE06's gap, without excitons, local fields, phonons or spin–orbit coupling", "program": "dft", "known_error": "In our tests on 54 crystals with direct gaps over 1.2 eV, it missed the refractive index measured below the gap by 3% on average, while Abbe numbers were about a quarter too high, and absorption near the edge was often only half the measured."}, "notes": ["r²SCAN misplaces the f levels of La, so the transitions from or to them are unreliable.", "The onsets share the error of HSE06's gap. In our tests on 19 crystals other than halides to which it gave over 6 eV, HSE06 missed the measured gap, mostly an edge of absorption, by 0.65 eV on average, and was usually too narrow.", "Coordinates of k are in the reciprocal axes of the conventional cell.", "The remaining notes are on the crystal's structure and ground state.", "The gap in r²SCAN is typically 20 to 30% too narrow, by our tests."], "caution": "Some of these results are doubtful; see the notes after them.", "structure": {"cell": {"a": 7.273, "b": 9.006, "c": 9.314, "alpha": 82.16, "beta": 77.07, "gamma": 69.63}, "sites": [["La", "1a", -0.0006, -0.0012, 0.0032], ["La", "1a", 0.4723, 0.5022, 0.4674], ["P", "1a", 0.2671, 0.3987, 0.1572], ["P", "1a", 0.3251, 0.9539, 0.4351], ["P", "1a", 0.3686, 0.116, 0.6731], ["P", "1a", 0.3803, 0.5842, 0.8821], ["P", "1a", 0.4333, 0.0564, 0.1291], ["P", "1a", 0.7927, 0.9345, 0.6808], ["P", "1a", 0.8065, 0.465, 0.9105], ["P", "1a", 0.8524, 0.62, 0.1478], ["P", "1a", 0.8882, 0.6028, 0.6033], ["P", "1a", 0.9028, 0.1114, 0.4081], ["O", "1a", 0.044, 0.4959, 0.2101], ["O", "1a", 0.0946, 0.591, 0.5319], ["O", "1a", 0.1162, 0.089, 0.4485], ["O", "1a", 0.2058, 0.1161, 0.8001], ["O", "1a", 0.233, 0.7388, 0.9249], ["O", "1a", 0.2576, 0.2286, 0.1542], ["O", "1a", 0.3178, 0.7944, 0.4307], ["O", "1a", 0.3265, 0.4422, 0.9888], ["O", "1a", 0.3345, 0.9564, 0.0849], ["O", "1a", 0.3697, 0.2596, 0.5762], ["O", "1a", 0.3967, 0.4127, 0.2508], ["O", "1a", 0.4059, 0.9696, 0.5717], ["O", "1a", 0.4218, 0.5318, 0.7313], ["O", "1a", 0.4639, 0.0088, 0.3003], ["O", "1a", 0.5744, 0.0423, 0.7364], ["O", "1a", 0.5834, 0.577, 0.9287], ["O", "1a", 0.6193, 0.0802, 0.0451], ["O", "1a", 0.6746, 0.5822, 0.2305], ["O", "1a", 0.7416, 0.5964, 0.5198], ["O", "1a", 0.7697, 0.2657, 0.464], ["O", "1a", 0.7834, 0.7627, 0.6974], ["O", "1a", 0.8374, 0.3024, 0.9738], ["O", "1a", 0.8425, 0.9677, 0.5087], ["O", "1a", 0.869, 0.7801, 0.135], ["O", "1a", 0.9027, 0.5634, 0.9793], ["O", "1a", 0.899, 0.4717, 0.7426], ["O", "1a", 0.9275, 0.0744, 0.2543], ["O", "1a", 0.9306, 0.9583, 0.7613]], "relaxed_in": "r²SCAN", "starting_structure": "a guess, made by putting other elements into another crystal's structure, and relaxing or resizing it with learned potentials"}, "values": {"refractive_index_at_long_wavelengths": 1.57, "electronic_permittivity": 2.47, "refractive_index_at_589_nm": 1.58, "refractive_index_at_589_nm_by_polarisation": {"at 52° from c": 1.57, "at 38° from c": 1.58, "at 31° from a": 1.59}, "birefringence_at_long_wavelengths": 0.018, "birefringence_at_589_nm": 0.019, "abbe_number": 81, "onset_of_direct_absorption_at_1_per_μm_eV": 7.55, "onset_above_band_gap_eV": 0.07, "onset_of_direct_absorption_at_10_per_μm_eV": 8.97, "direct_absorption_at_589_nm_per_μm": 0, "efficiency_of_an_ideal_solar_cell_0.5_μm_thick_by_direct_absorption_percent": 0.0}, "ground_state": {"method": "r²SCAN", "program": "dft", "energy_above_hull_meV_per_atom": 7, "magnetic_order": "none"}, "notes_on_the_results": {"notes": ["Every transition is moved up by 1.63 eV, which makes the least direct gap 7.51 eV, as in HSE06. The band gap in HSE06 is 7.48 eV, and without phonons nothing is absorbed between the two.", "The transition across r²SCAN's least direct gap, at the zone-boundary point k = (0, 0.5, 0.5), is forbidden or nearly so: its Kane energy 2|p|²/m is under 0.01 eV. The first transition at that point whose mean Kane energy is 1 eV or more lies 2.69 eV higher.", "The polarisations' onsets lie close together: their spread, from where one reaches 1 per μm to where all do, is 0.03 eV.", "Up to 15 eV, the mean ε₂, smoothed by 0.1 eV, has a peak of 3.0 at 11.9 eV.", "Spin–orbit coupling, which is left out, narrows the band gap by 0.10 eV, and may move the onsets by as much.", "The remaining notes are on the crystal's structure and ground state.", "The crystal lies 7 meV per atom above another structure of this formula, one from the Materials Project in space group P2_1/c."]}, "run_times": {"this_property": ["HSE06 single point with band energies (40 atoms, 12 k-points, bands at 6 k-points): 50 s on 16 vCPUs (AMD EPYC).", "r²SCAN single point with independent-particle optics (40 atoms, 36 k-points, 271 bands, k·p interpolation between the k-points): 91 s on 16 vCPUs (AMD EPYC).", "r²SCAN single point with independent-particle optics (40 atoms, 36 k-points, 1 k-point for the optics, 106 empty bands): 45 s on 16 vCPUs (AMD EPYC).", "Together these used 50 vCPU-minutes."]}}